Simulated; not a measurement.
{"formula": "Ba2GeSe2S2", "space_group": "P2_1/m", "property": "surface energy and band edges", "of": {"face": "(1 0 -1)", "termination": "Ba, with S at 0.37 Å beneath it as cut"}, "method": {"name": "r²SCAN+rVV10 on a slab, with HSE06 for the band edges that are marked so", "program": "dft", "known_error": "In our tests on ten faces, ionisation energies were on average 0.4 eV off in HSE06 and 0.8 in r²SCAN, and up to 1.1 and 1.7 too low (MgO), and seven faces' affinities 0.3 and 0.4 eV off on average, and up to 0.9 and 1.2; the surface energy is untested."}, "notes": ["The cut breaks 6.1 Ba–S (3.19 to 3.57 Å) and 6.1 Ba–Se (3.43 Å) bonds per nm², for the two new faces together.", "The slab is bare and stoichiometric. A learned potential (PET-OMat) chose its cut and starting positions, from which r²SCAN+rVV10 relaxed it, with its middle held. A reconstruction may have been missed.", "The remaining notes are on the crystal's structure and ground state.", "The gap in r²SCAN+rVV10 is typically 20 to 30% too narrow, by our tests."], "structure": {"cell": {"a": 6.668, "b": 7.05, "c": 9.115, "beta": 109.85}, "sites": [["Ba", "2e", 0.1761, 0.25, 0.4079], ["Ba", "2e", 0.2943, 0.25, 0.9603], ["Ge", "2e", 0.7007, 0.25, 0.7809], ["Se", "4f", 0.4759, 0.513, 0.7143], ["S", "2e", 0.8575, 0.25, 0.0404], ["S", "2e", 0.9224, 0.25, 0.6478]], "relaxed_in": "r²SCAN+rVV10", "starting_structure": "a calculated one from the Open Quantum Materials Database", "slab": {"atoms": 42, "thickness_A": 18.5, "surface_cell": {"a": 7.05, "b": 9.29, "gamma": 90.0}}}, "values": {"surface_energy_J_per_m2": 0.39, "ionisation_energy_eV": 4.17, "electron_affinity_eV": 2.06, "ionisation_energy_hse06_eV": 4.43, "electron_affinity_hse06_eV": 1.79, "gap_at_face_eV": 2.11, "tensile_surface_stress_averaged_over_directions_N_per_m": 0.1, "outer_atoms_move_out_from_slab_middle_A": {"Ba": -0.21}}, "ground_state": {"method": "r²SCAN+rVV10", "program": "dft", "energy_above_hull_meV_per_atom": 36, "magnetic_order": "none"}, "notes_on_the_results": {"notes": ["The remaining notes are on the crystal's structure and ground state.", "The crystal lies 36 meV per atom above another structure of this formula, one from OQMD in space group P2_1/m too but with its atoms arranged differently."]}, "run_times": {"this_property": ["The learned potential PET-OMat, first guess at the structure, which DFT may not use (14 atoms): 10 s on 4 vCPUs (AMD EPYC).", "The learned potential PET-OMat, screening and relaxations of candidate slabs, 3 runs (at most 128 atoms): from 55 s (1 face) to 5.0 min (14 faces) on 16 vCPUs (Intel Xeon), summing to 6.8 min.", "r²SCAN+rVV10 relaxation in a fixed cell, 6 runs (cell with vacuum): from 32 s (42 atoms, 6 k-points, 5 steps) to 44 s (42 atoms, 9 k-points, 5 steps) on 16 vCPUs (Intel Xeon), summing to 3.8 min.", "r²SCAN+rVV10 single point, 7 runs (cell with vacuum): from 11 s (28 atoms, 9 k-points) to 81 s (42 atoms, 9 k-points) on 16 vCPUs (Intel Xeon), summing to 3.3 min.", "r²SCAN+rVV10 single point, 5 runs: from 17 s (14 atoms, 3×3×3 k-mesh) to 39 s (28 atoms, 4 k-points, cell with vacuum) on 4 vCPUs (Intel Xeon), summing to 2.1 min.", "r²SCAN+rVV10 single point with band energies, 3 runs (42 atoms, 9 k-points, cell with vacuum): from 43 s (bands at 14 k-points) to 48 s (bands at 16 k-points) on 16 vCPUs (Intel Xeon), summing to 2.2 min.", "r²SCAN+rVV10 single point with band energies, 2 runs (14 atoms, bands at 1 k-point): 9 s (3×3×3 k-mesh) and 10 s (24 k-points) on 4 vCPUs (Intel Xeon).", "HSE06 single point with band energies (14 atoms, 24 k-points, bands at 1 k-point): 12 s on 16 vCPUs (AMD EPYC).", "HSE06 single point, 3 runs (28 atoms, 4 k-points, cell with vacuum): 60 to 73 s each on 16 vCPUs (Intel Xeon), summing to 3.4 min.", "Together these used 5.4 vCPU-hours.", "These runs were for 3 cuts of its faces together."]}}